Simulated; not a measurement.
{"formula": "Mn5Co6Ru", "space_group": "Cmmm", "property": "Mössbauer parameters", "of": {"nucleus": "99Ru"}, "method": {"name": "r²SCAN", "program": "dft", "known_error": "In our tests its isomer shifts missed 11 measured ones by 0.06 mm/s on average, of a range of 1.9."}, "notes": ["The parameters are for atoms at rest. Velocities are for the γ ray of 89.4 keV. The coupling is eQVzz, for the excited level's tabulated quadrupole moment Q of +231 mb (Stone, IAEA, INDC(NDS)-0833, 2021).", "The hyperfine field rests on the calculated magnetic order, leaves out its orbital and dipolar parts, which can be as large, and isn't given as a value. In our tests on two oxides, with parallel spins, it was 0.9 and 2.9 times the measured one.", "The isomer shift is against Ru metal, from the density at the nucleus by a straight line that is fitted to the measured shifts of 11 sites. Four of those are complex ions, which we calculated in salts of our own choice. We haven't compared this nucleus's calculated couplings with measured ones.", "The gradients are those of the magnetic state, whose order, uneven filling of the orbitals or slight distortion can give a site a gradient or an asymmetry that the structure's symmetry forbids.", "Where the asymmetry is near 1, the signs and Vzz's axis say little.", "The remaining notes are on the crystal's structure and ground state.", "r²SCAN puts the magnetic metals Cr, Fe and Co too low in energy beside many of their compounds, so one that has been made can seem unstable, most of all where that element is among its competing phases.", "r²SCAN can give a metal moments that are too large, or that the real one lacks, and can choose the wrong order.", "r²SCAN's large moments on Mn made several metals' volumes over 5% too large in our tests."], "caution": "The crystal's structure or ground state is in some doubt; see the notes after the results.", "values": {"sites": {"Ru": {"isomer_shift_mm_per_s": 0.07, "quadrupole_coupling_mm_per_s": 0.07, "Vzz_1e21_V_per_m2": 0.88, "asymmetry": 0.93, "Vzz_axis": "along b", "contact_hyperfine_field_T": null}}}, "structure": {"cell": {"a": 4.07, "b": 12.197, "c": 5.745}, "sites": [["Mn", "2a", 0, 0, 0], ["Mn", "4i", 0, 0.3322, 0], ["Mn", "4j", 0, 0.3308, 0.5], ["Co", "4l", 0, 0.5, 0.2524], ["Co", "8n", 0, 0.1653, 0.2512], ["Ru", "2d", 0, 0, 0.5]], "relaxed_in": "r²SCAN", "starting_structure": "a calculated one from the Alexandria database"}, "ground_state": {"method": "r²SCAN", "program": "dft", "energy_above_hull_meV_per_atom": 54, "magnetic_order": "ferromagnetic"}, "notes_on_the_results": {"notes": ["At Ru the calculation gives a contact hyperfine field of −71.5 T, counted as positive along the crystal's net spin moment.", "By Löwdin's projections, Ru's d orbitals hold 7.40 electrons, and dxy + dx²−y² − (dxz + dyz)/2 − dz² is +0.03, with z along the axis of Vzz. These counts move charge from anions to cations, so they compare only between sites with like neighbours, and to about 0.03 electron. A positive imbalance makes Vzz more positive, but uneven p orbitals, which aren't counted, often outweigh it.", "The remaining notes are on the crystal's structure and ground state.", "The crystal's relaxation moved far from the starting structure.", "The crystal's relaxation began in space group P2/m with 12 atoms in the primitive cell, and ended within 0.03 Å of the higher symmetry of space group Cmmm.", "The ground state leaves out spin–orbit coupling, which is strong on Ru, and can change or remove the moments, and with them the order and any gap."]}, "run_times": {"this_property": ["r²SCAN single point with electric field gradients, 2 runs (12 atoms, spin-polarised): 46 s (576 k-points) and 59 s (1,344 k-points) on 16 vCPUs (AMD EPYC).", "r²SCAN single point (12 atoms, 576 k-points, spin-polarised): 33 s on 16 vCPUs (AMD EPYC).", "Together these used 37 vCPU-minutes."]}}